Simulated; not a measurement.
{"formula": "HfZrO4", "space_group": "Cmmm", "property": "point defect", "of": {"defect": "Ta on Zr's site"}, "method": {"name": "DD-RSH-CAM supercell at one k-point, with the atoms relaxed from where r²SCAN left them after a search in PBEsol, and corrected for its size, with r²SCAN's changes of energy in a larger supercell of 144 atoms", "program": "VASP 6.6.1, with our DFT code for the band gap and the permittivities, and pydefect 0.10.1 for the correction", "known_error": "Seventeen donors' levels were 0.19 eV from measured ones on average, but the six deeper than 0.1 eV were 0.4 off and the worst 1.7; those tests had no larger supercell and no relaxation in the hybrid. This method failed a later check on impurities of many sorts, though it would have passed without the cases in Ge. It missed 6 of 24 measured levels, and we allowed at most a fifth. With each missed one put at a band edge, it was off by 19% of the gap on average, and a guess of mid-gap by 28%. That leaves out 82 more, which it hadn't settled or hadn't been run for. Of the 17 in hosts other than Ge it missed 3, and was off by 14%, against that guess's 25%."}, "notes": ["Charges from +1 to −3 were calculated, in a supercell of 72 atoms whose images lie 9.7 Å apart. There, at one mean-value k-point, away from Γ, VASP relaxed 26 defect structures with PBEsol, and then, with r²SCAN, the best at each charge that the defect held. A relaxation stops, often at its first step in the second functional, once it is predicted to gain under 4 meV more in the first or 8 meV in the second, and that gain is counted. One that runs out of steps may have up to 50 meV left. The size correction (after Kumagai and Oba) uses a static permittivity of 27 to 32 by axis.", "Where Ta has a partly filled d or f shell, its levels are less sure, since its starting structures and spins come from semilocal functionals, and a hybrid too can misplace such a shell.", "Each charge's spin was chosen at a k-point that splits degenerate levels, and in PBEsol unless another came close there, so a higher one may be the true one. Only the nearest neighbours are listed, so longer bonds may be left out.", "Spin–orbit coupling is left out, though it is strong in the 5d shell of Ta, so any level or spin that involves that shell is less sure.", "The remaining notes are on the crystal's structure and ground state.", "The gap in r²SCAN is typically 20 to 30% too narrow, by our tests."], "caution": "Some of these results are doubtful; see the notes after them.", "structure": {"cell": {"a": 6.856, "b": 6.871, "c": 3.238}, "sites": [["Hf", "2a", 0, 0, 0], ["Zr", "2c", 0.5, 0, 0.5], ["O", "4g", 0.3043, 0, 0], ["O", "4j", 0, 0.1935, 0.5]], "relaxed_in": "r²SCAN", "starting_structure": "a calculated one from the Materials Project"}, "values": {"host_band_gap_eV": 6.45, "stable_charges": null, "transition_levels": [{"charges": "+1/0", "above_valence_band_eV": 5.0, "below_conduction_band_eV": 1.45}, {"charges": "0/-1", "above_valence_band_eV": 5.73, "below_conduction_band_eV": 0.71}, {"charges": "-1/-2", "above_valence_band_eV": null, "below_conduction_band_eV": null}, {"charges": "-2/-3", "above_valence_band_eV": null, "below_conduction_band_eV": null}], "capture_of_a_carrier": {"charge_before": 0, "captures": "hole", "zero_phonon_line_eV": 5.0, "relaxation_energy_eV": 1.28, "mean_phonon_energy_meV": 82, "huang_rhys_factor": 15.6, "classical_barrier_to_nonradiative_capture_eV": 2.72, "emission_peak_if_radiative_eV": 3.72, "emission_width_at_300_K_eV": 0.79}}, "ground_state": {"method": "r²SCAN", "program": "our DFT code", "energy_above_hull_meV_per_atom": 52, "magnetic_order": "none"}, "notes_on_the_results": {"notes": ["VASP then relaxed the perfect cell and five of the defect's structures in DD-RSH-CAM, on the same lattice. The perfect cell's atoms moved by up to 0.01 Å, which gained 0.03 eV, and the defect's structures were given the same moves beforehand. The valence-band top is the perfect cell's highest level, moved by r²SCAN's step from its k-point to the true top, and the gap of 6.4 eV is DD-RSH-CAM's by our DFT code. These values leave out spin–orbit coupling, which hardly changes the ground state's gap. DD-RSH-CAM's share of exact exchange falls from 100% at short range to 22% at long range, which is the inverse of the crystal's electronic permittivity, and is half way between at 0.3 Å. Where a band edge is made of d levels whose shell isn't full, DD-RSH-CAM's gap can be far too wide: by 1 to 3 eV in the monoxides from MnO to NiO (Liu et al., 2020, J. Phys.: Condens. Matter 32, 015502). In our tests it is 0.7 eV too wide in TiO₂, whose shell is empty, and in LiCoO₂, whose cobalt has no moment, it is 6.5 eV where HSE06 gives 4.2.", "The study in r²SCAN has these doubts. At a charge of −2, but for the move of the conduction-band bottom to HSE06's, electrons are bound hardly more deeply than in the perfect crystal, if at all, and may lie on the host. So that charge isn't counted. Whether a charge more negative than 0 is stable isn't known, since that turns on an energy that this method can't give. The hybrid started only from its structures, so a level beside a charge of −2 isn't settled here either.", "With r²SCAN, VASP also relaxed the states that are stable or nearly so in a larger supercell, of 144 atoms whose images lie 13.7 Å apart, and corrected them likewise. That changed their energies by 0.00 eV at +1, −0.05 eV at 0, −0.04 eV at −1, −0.18 eV at −2 and −0.26 eV at −3. DD-RSH-CAM wasn't run in that cell, and its energies at those charges are given the same changes.", "As the Fermi level rises through the gap, the defect's charge seems to go from +1 to 0, then −1, then −2, then −3. (+1/0) lies 5.00 eV above the valence-band top and 1.45 eV below the conduction-band bottom. (0/−1) lies 5.73 eV above the valence-band top and 0.71 eV below the conduction-band bottom. (−1/−2) isn't settled, and came out 5.89 eV above the valence-band top and 0.56 eV below the conduction-band bottom. (−2/−3) isn't settled, and came out 5.95 eV above the valence-band top and 0.49 eV below the conduction-band bottom.", "Counting from the valence-band top, the study from r²SCAN's energies, in HSE06's gap of 5.3 eV, has (+1/0) at 4.43 eV; (0/−2) at 4.88 eV; (−2/−3) at 5.11 eV. That puts (+1/0) 0.86 eV, (0/−2) 0.41 eV and (−2/−3) 0.18 eV below HSE06's conduction-band bottom. Not all of that study's levels are settled.", "At a charge of +1, it has 6 O at 1.98 to 2.02 Å, where Zr had 6 O at 2.10 Å. At a charge of 0, with one unpaired electron and 84% of the atoms' spin on one Ta, it has 6 O at 2.03 to 2.10 Å, where Zr had 6 O at 2.10 Å. At a charge of −1, with two unpaired electrons and 86% of the atoms' spin on one Ta, it has 6 O at 2.12 to 2.20 Å, where Zr had 6 O at 2.10 Å. At a charge of −2, with one unpaired electron and 70% of the atoms' spin on one Ta, it has 6 O at 2.00 to 2.25 Å, where Zr had 6 O at 2.10 Å. At a charge of −3, it has 6 O at 2.00 to 2.34 Å, where Zr had 6 O at 2.10 Å, and lies 0.3 Å off the site.", "The defect's own relaxation in DD-RSH-CAM gained 0.01 eV at +1, 0.01 eV at 0, 0.12 eV at −1, 0.08 eV at −2 and 0.17 eV at −3.", "At a charge of 0 the defect can capture a hole from the valence-band top, which frees 5.00 eV. The atoms then move, by 1.4 amu^½ Å in mass-weighted distance, and give 1.28 eV to phonons, so the emission peaks at 3.72 eV. Of that relaxation, 0.43 eV is the correction for the cell's size, mostly for the ions' polarisation beyond it. The motion and its forces are only those within the cell. By the forces that set off that motion, the phonons' mean energy is 82 meV, and so the Huang–Rhys factor is 16. That makes the band 0.76 eV wide at half its height in the cold, and 0.79 eV at 300 K. The two states' parabolas cross 2.7 eV up, which is the classical barrier to capture without light. Any error in DD-RSH-CAM's gap passes into these energies. Stiff modes rule the phonons' mean energy, so the Huang–Rhys factor is a lower bound. This isn't the light of a transition within Ta's own d or f shells, which wasn't calculated. This hybrid's light wasn't checked against measurement.", "In the study in r²SCAN, the last electron at a charge of −1 is bound hardly more deeply, if at all, than one that traps itself in the perfect crystal, which gains 0.37 eV with its self-interaction avoided. So it may belong or pass to the host, and that charge may not be stable.", "This defect has no settled list of stable charges in HSE06 or DD-RSH-CAM, so the functionals aren't compared on those, or on whether it has donor or acceptor levels. The one level that can be compared is (+1/0): r²SCAN, HSE06 and DD-RSH-CAM put it 84%, 83% and 78% of the way up their gaps, and differ by 6% of the gap. Levels that aren't settled in HSE06 or DD-RSH-CAM are left out of this comparison, and the functionals may differ more on those. These results aren't independent: each hybrid starts from r²SCAN's structures and spins and tries no other charge, and r²SCAN takes HSE06's band edges.", "Across a series of dopants on Zr's site in this crystal, r²SCAN, HSE06 and DD-RSH-CAM agree on the trend of the levels that all three give as values. Among 10 dopants, 11 pairs of those levels have the same charges and lie at least 5% of the gap apart in some functional, and all three put 11 of these pairs in the same order. That leaves out any level that one of them doesn't settle, on which they may agree less. On whether a dopant can turn positive, negative, both or neither anywhere in the gap, they agree for 6 of the 8 whose stable charges all three give.", "The remaining notes are on the crystal's structure and ground state.", "Another structure of this formula, one from the Materials Project in space group I4_1md, lies 15 meV per atom below the crystal."]}, "run_times": {"this_property": ["Our DFT code, r²SCAN DFPT permittivity and Born charges with their ground state (6 atoms, 128 k-points, further k-points of its own for the field's response): 17 s on 4 vCPUs (AMD EPYC).", "Our DFT code, RPA@r²SCAN dielectric matrix at one q-point with its ground state (6 atoms, 8 k-points, 685 empty bands, 150 eV screening cutoff): 9 s on 4 vCPUs (AMD EPYC).", "Our DFT code, DD-RSH-CAM single point (6 atoms, 64 k-points): 13 s on 16 vCPUs (AMD EPYC).", "Our DFT code, r²SCAN single point (6 atoms, 128 k-points): 6 s on 4 vCPUs (AMD EPYC).", "Our DFT code, HSE06 single point (6 atoms, 64 k-points): 6 s on 16 vCPUs (AMD EPYC).", "Our DFT code, r²SCAN single point with band energies (6 atoms, 216 k-points, bands at 4 k-points): 4 s on 4 vCPUs (AMD EPYC).", "Our DFT code, r²SCAN DFPT Γ-point phonons, permittivity and Born charges with their ground state (6 atoms, 128 k-points, further k-points of its own for the field's response): 28 s on 4 vCPUs (AMD EPYC).", "pydefect, finite-size charge corrections, 37 runs: 2 to 4 s each on 4 vCPUs, summing to 1.7 min.", "Its runs, timed or not, include those on the perfect crystal, and the semilocal search for the defect's structures."]}}